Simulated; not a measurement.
{"formula": "CuWO4", "space_group": "P-1", "property": "orbital make-up of the electronic states", "method": {"name": "r²SCAN+U (U = 3 eV on Cu and 3 eV on W), with Löwdin's projections of the states", "program": "our DFT code", "known_error": "In our tests on eleven compounds of Cr to Ni, VASP's U, which acts on other orbitals than our DFT code's, gave the d states 1 to 9 points more of the valence edge, in one made the lowest empty state another band's, and moved the d states' centre up by up to 0.4 eV and the anion's p down by up to 0.6 in the five where those were compared, while another choice of orbitals often changes a share by 10 to 60% of itself."}, "notes": ["Our DFT code projects the states on free atoms' orbitals, made orthogonal by Löwdin's method, and our own script averages over energy, so counts and shares are approximate.", "A shell's centre is the mean energy of the middle 80% of its filled states, over all its element's atoms, and its marks are the means around their 10% and 90% points. Its count includes its share of the bonds, so a formally empty shell has one too.", "What a shell has below the lowest energy that is counted, as in the 2s bands of N, O and F, is left out, so its count can be short.", "Energies are from the valence-band top, and states are counted down to −12 eV. A shell may have gaps between its marks, so its centre is a mean and needn't be a level. Weight in a distant band can pull a mark far out, and the centre too.", "The U lowers the filled states of the shell that it acts on and raises the empty ones, so these figures depend on its size.", "The shares of the highest filled and the lowest empty state are means over any states that are degenerate with them. Those within 0.3 eV can differ, since a flatter band nearby can outweigh that state.", "The rest of the states lies in shells that aren't named, such as most elements' outer s, or in no orbital, as between the atoms. Most metals' empty p shells aren't projected on, so their neighbours' counts and shares take in part of that weight.", "These states are calculated without spin–orbit coupling, which would split W 5d.", "The remaining notes are on the crystal's structure and ground state.", "A crystal with this formula and space group has been made, but this one began from another, predicted structure, and needn't have the same arrangement of atoms.", "In our tests on ten oxides and oxychlorides of divalent Cu, the gap in r²SCAN with a U missed measured ones by 0.4 eV on average, and was from 1.0 too narrow to 0.4 too wide.", "r²SCAN+U can choose the wrong magnetic order, or give one to a crystal that really has none."], "caution": "The crystal's structure or ground state is in some doubt; see the notes after the results.", "structure": {"cell": {"a": 5.143, "b": 5.395, "c": 5.814, "alpha": 113.99, "beta": 91.83, "gamma": 96.52}, "sites": [["Cu", "2i", 0.2357, 0.0468, 0.1524], ["W", "2i", 0.2412, 0.4572, 0.8061], ["O", "2i", 0.0847, 0.7233, 0.204], ["O", "2i", 0.1594, 0.7732, 0.7981], ["O", "2i", 0.3333, 0.2657, 0.5053], ["O", "2i", 0.4021, 0.308, 0.0281]], "relaxed_in": "r²SCAN+U (U = 3 eV on Cu and 3 eV on W)", "starting_structure": "a calculated one from the Open Quantum Materials Database"}, "values": {"filled_shells": {"Cu 3d": {"electrons_per_atom": 9.2, "centre_eV": -3.16, "lower_mark_eV": -5.4, "upper_mark_eV": -1.1}, "W 5d": {"electrons_per_atom": 3.0, "centre_eV": -4.14, "lower_mark_eV": -6.0, "upper_mark_eV": -1.9}, "O 2p": {"electrons_per_atom": 4.9, "centre_eV": -2.72, "lower_mark_eV": -5.5, "upper_mark_eV": -0.5}}, "shares_within_0.3_eV_of_the_valence_band_top_percent": {"O 2p": 77, "Cu 3d": 18, "W 5d": 2, "the rest": 3}, "shares_within_0.3_eV_of_the_conduction_band_bottom_percent": {"Cu 3d": 63, "O 2p": 23, "W 5d": 9, "the rest": 6}, "shares_of_the_highest_filled_state_percent": {"O 2p": 75, "Cu 3d": 20, "W 5d": 2, "the rest": 3}, "shares_of_the_lowest_empty_state_percent": {"Cu 3d": 61, "O 2p": 21, "W 5d": 11, "the rest": 7}}, "ground_state": {"method": "r²SCAN+U", "program": "our DFT code", "energy_above_hull_meV_per_atom": 47, "magnetic_order": "antiferromagnetic"}, "notes_on_the_results": {"notes": ["The remaining notes are on the crystal's structure and ground state.", "The crystal lies 47 meV per atom above another structure of this formula, a measured one (COD 2101692) in space group P-1 too but with its atoms arranged differently.", "The electrons with a U may settle in several states, and this is the lowest that a search found in this cell."]}, "run_times": {"this_property": ["Our DFT code, r²SCAN+U single point with density of states (24 atoms, 75 k-points, 660-point k-mesh for the density of states, spin-polarised): 13 min on 16 vCPUs (AMD EPYC)."]}}